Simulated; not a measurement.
{"material": "amorphous SiO₂/largely crystalline HfO₂ with an oxide layer of 75% Zr and 25% Hg", "family": "dipole layers between amorphous silica and largely crystalline hafnia", "design": {"dopant": "Zr", "codopant": "Hg", "share": 25}, "added_cations_1e14_per_cm2": {"Hg": 1.81, "Zr": 5.44}, "method": "Learned potentials made this structure. NEP89 quenched the two films, and PET-MAD relaxed them, and then, with every mass set to 25 u, melted the middle of the stack at 5000 K, held it at 3200 K for 4.5 ps, cooled it to 1400 K in 9 ps and then to 100 K, and relaxed it. r²SCAN at 500 eV (PAW, Γ point, dipole correction) then relaxed it for up to 12 steps, towards 0.12 eV/Å. Atoms tagged 0 stayed where the potentials put them, and those tagged 2 moved as one body. The undoped stacks' and crystalline oxides' values were calculated beforehand in the DFT code, with the same PAW files. A threshold shift is the vacuum step of a blank, which is the same stack with a layer of HfO₂, less this stack's.", "check_against_measurements": "This method missed its check: for six elements, differences between mean shifts were 0.32 V off, where 0.25 was allowed and predicting no change gives 0.44. That supports a large change's direction, and not its size. The other quantities are unchecked. No measured shift was compared for Hg. No measured shift was compared for Zr.", "limits": "There is no silicon channel, gate metal or fixed charge, and the layer was put at the interface by hand. The potentials have no explicit long-range electrostatics. PET-MAD's energies favour large dipoles more than r²SCAN's do, so it probably exaggerates differences between layers. The slab's free faces can set its gap. The melt's height is fixed by an assumed volume for each oxide, which the added thickness mostly repeats.", "note": "This is one small glass. Its step scatters from glass to glass by 0.6 to 1.2 V, depending on the layer, so only the mean of many is a prediction. A state's shares are as the DFT code divides it among the atoms, and another division would give other shares.", "zero_of_the_shifts": "The blank only adds HfO₂ to HfO₂, which should shift nothing, yet its vacuum step lies 0.26 ± 0.05 V from that of the stack with no layer, for an unknown cause. So the zero of these shifts is unsure by about that much, and those from the blank were mostly more negative than the measured ones.", "threshold_shift_of_all_cells_V": {"mean": -0.465, "standard_error": 0.078, "cells": 104, "mean_from_the_stack_with_no_layer": -0.166}, "r2SCAN": {"vacuum_step_hafnia_less_silica_eV": -1.536, "slab_gap_eV": 2.458, "highest_filled_state_shares": {"O": 0.95, "Si": 0.0, "Hf": 0.04, "Zr": 0.01, "Hg": 0.0}, "lowest_empty_state_shares": {"O": 0.47, "Si": 0.01, "Hf": 0.01, "Zr": 0.08, "Hg": 0.43}, "threshold_shift_V": 0.036, "largest_force_left_eV_per_angstrom": 0.72, "dopants": {"Hg": {"effective_coordination_number": 2.35, "oxygen_bond_angstrom": 2.078, "share_of_its_oxygens_on_Si": 0.2, "share_of_its_oxygens_on_Hf": 0.2}, "Zr": {"effective_coordination_number": 5.05, "oxygen_bond_angstrom": 2.076, "share_of_its_oxygens_on_Si": 0.48, "share_of_its_oxygens_on_Hf": 0.48}}, "Si_O_Si_bridges": 41, "oxygens_on_one_Si": 14, "O_O_bonds": 0}, "structure_from_the_learned_potentials": {"cell_angstrom": [10.5, 10.5, 29.0], "elements": "O Si O O O O Si O O O Si O O O Si O O Si O Si O Si O O O Si O Si Si O Si Si O O O O Si O O O O O Si O O O O O Si Si Si Si O O O O O O O O Si O O Si Si Si O O Si O Si O O Hf O Hf Hf Hf Hf O Hf O Hf Hf O O Hf O Hf O Hf O Hf O O Hf O O O Hf O Hf O O O O O O O O O O Hf O O O O O O O O O O O Hf Hf Hf O Hf O O Hf O O O O Hf O Hf O Hf O O O O Zr O Hg O Zr Zr O O O O Hg O Zr O O O O Zr O O Zr", "tags": "0101000010011010010001010111010000100011110111101101010110111110100100111122112212211212121122221111122122211221212221111222122111121211122221211111111111111111111111", "positions_angstrom": [[2.121, 7.28, 5.104], [6.596, 8.555, 9.838], [10.264, 1.556, 7.839], [1.57, 9.638, 13.713], [2.691, 8.242, 7.594], [8.355, 8.876, 6.659], [4.831, 10.38, 5.988], [0.05, 10.174, 5.879], [5.899, 3.059, 12.889], [6.27, 8.581, 8.227], [0.687, 0.964, 6.616], [1.745, 6.18, 12.079], [1.563, 2.566, 9.694], [10.127, 7.461, 5.476], [0.541, 6.626, 11.097], [0.096, 8.623, 7.891], [5.405, 4.219, 6.254], [5.376, 5.773, 10.053], [1.073, 3.748, 7.444], [0.381, 2.865, 8.599], [3.674, 9.359, 5.41], [9.533, 3.883, 10.917], [3.021, 3.514, 5.581], [8.104, 8.916, 10.374], [0.8, 4.905, 5.121], [6.5, 3.121, 11.426], [5.941, 4.402, 10.634], [5.594, 2.268, 16.237], [0.868, 6.426, 5.688], [0.415, 0.421, 16.258], [1.425, 3.586, 5.869], [3.498, 0.993, 8.211], [4.831, 1.484, 5.514], [4.603, 10.494, 7.581], [8.572, 0.267, 15.042], [6.742, 6.724, 6.497], [9.913, 8.779, 6.429], [4.023, 2.496, 7.813], [3.659, 0.812, 9.811], [0.2, 3.117, 11.764], [10.164, 7.804, 11.715], [8.119, 3.379, 11.466], [6.857, 8.356, 6.741], [3.919, 6.109, 10.649], [6.35, 7.036, 10.347], [9.625, 3.522, 9.34], [7.85, 8.338, 12.976], [1.055, 6.288, 7.307], [3.392, 6.31, 12.181], [8.88, 8.783, 11.814], [1.317, 7.613, 8.197], [0.589, 0.112, 12.851], [0.813, 2.128, 5.466], [0.232, 1.359, 13.849], [2.126, 0.716, 7.358], [4.334, 0.388, 12.361], [2.747, 2.84, 12.278], [6.137, 9.443, 5.745], [9.632, 10.136, 12.303], [1.253, 7.158, 9.733], [4.91, 0.54, 10.862], [1.358, 0.726, 11.566], [6.034, 1.727, 10.687], [5.452, 5.758, 6.868], [9.883, 1.204, 15.242], [3.242, 7.932, 6.076], [4.287, 6.706, 6.261], [5.584, 9.618, 10.483], [4.372, 2.923, 6.27], [5.309, 5.519, 8.474], [1.577, 2.307, 11.314], [9.929, 5.448, 10.968], [7.429, 2.147, 19.724], [7.554, 6.486, 17.89], [2.452, 3.432, 21.874], [4.202, 4.847, 22.36], [4.953, 8.296, 16.665], [9.365, 3.326, 19.736], [4.201, 10.094, 22.374], [5.956, 5.959, 22.08], [6.097, 8.695, 19.811], [9.45, 3.429, 21.878], [0.701, 4.844, 22.36], [2.357, 8.498, 19.503], [4.571, 1.616, 15.173], [2.451, 0.707, 22.078], [9.486, 8.481, 19.72], [4.2, 8.72, 23.846], [0.497, 0.635, 18.452], [7.698, 3.471, 23.833], [4.212, 0.658, 18.672], [8.141, 5.622, 16.045], [9.452, 2.178, 23.462], [2.451, 8.681, 21.89], [4.198, 3.475, 23.831], [0.703, 10.092, 22.374], [4.191, 9.671, 20.279], [7.722, 7.435, 19.813], [6.022, 10.117, 18.255], [0.651, 5.913, 18.623], [9.527, 7.127, 18.136], [7.704, 4.844, 22.364], [0.701, 6.279, 23.891], [7.706, 9.944, 20.256], [4.202, 1.036, 23.891], [5.949, 3.434, 21.876], [5.949, 8.682, 21.891], [2.395, 1.377, 18.338], [7.697, 4.56, 20.349], [0.702, 1.034, 23.892], [0.704, 3.473, 23.831], [0.707, 9.931, 20.191], [2.452, 7.426, 23.47], [4.176, 4.549, 20.208], [7.707, 6.278, 23.894], [9.451, 0.701, 22.083], [5.954, 0.707, 22.08], [0.653, 7.357, 20.072], [0.626, 2.152, 19.929], [9.397, 1.929, 18.139], [7.131, 8.049, 16.568], [9.453, 5.957, 22.076], [9.45, 8.678, 21.889], [4.202, 6.28, 23.89], [5.9, 3.59, 19.7], [7.7, 10.092, 22.376], [5.952, 2.182, 23.461], [5.616, 9.189, 14.823], [2.46, 3.136, 19.74], [1.202, 9.133, 17.896], [3.125, 8.759, 15.509], [2.452, 2.183, 23.46], [5.636, 7.332, 18.453], [2.45, 5.959, 22.075], [0.628, 4.645, 20.238], [9.257, 9.885, 18.265], [7.758, 0.696, 18.43], [7.702, 1.033, 23.896], [9.453, 7.425, 23.47], [0.702, 8.72, 23.846], [5.954, 7.428, 23.471], [2.6, 6.765, 18.613], [7.697, 8.719, 23.847], [2.096, 4.29, 18.097], [3.68, 9.269, 17.96], [2.926, 5.439, 16.605], [6.109, 3.653, 15.589], [0.726, 3.985, 14.091], [4.013, 5.204, 13.138], [7.815, 8.965, 14.885], [3.877, 9.433, 13.723], [4.954, 2.393, 17.763], [4.529, 6.457, 16.207], [7.064, 1.646, 16.719], [2.806, 3.985, 15.221], [9.956, 6.145, 14.702], [6.707, 4.583, 18.06], [8.023, 3.752, 16.55], [9.473, 4.549, 18.139], [4.232, 2.014, 20.134], [9.781, 8.308, 15.157], [1.31, 6.624, 16.378], [1.13, 8.8, 15.923], [9.494, 2.739, 15.548], [3.765, 7.813, 12.677], [4.128, 3.272, 13.753]]}, "structure_after_r2SCAN": {"cell_angstrom": [10.5, 10.5, 29.0], "elements": "O Si O O O O Si O O O Si O O O Si O O Si O Si O Si O O O Si O Si Si O Si Si O O O O Si O O O O O Si O O O O O Si Si Si Si O O O O O O O O Si O O Si Si Si O O Si O Si O O Hf O Hf Hf Hf Hf O Hf O Hf Hf O O Hf O Hf O Hf O Hf O O Hf O O O Hf O Hf O O O O O O O O O O Hf O O O O O O O O O O O Hf Hf Hf O Hf O O Hf O O O O Hf O Hf O Hf O O O O Zr O Hg O Zr Zr O O O O Hg O Zr O O O O Zr O O Zr", "tags": "0101000010011010010001010111010000100011110111101101010110111110100100111122112212211212121122221111122122211221212221111222122111121211122221211111111111111111111111", "positions_angstrom": [[2.121, 7.28, 5.104], [6.504, 8.564, 9.826], [10.264, 1.556, 7.839], [1.126, 9.944, 13.705], [2.691, 8.242, 7.594], [8.355, 8.876, 6.659], [4.831, 10.38, 5.988], [0.05, 10.174, 5.879], [5.775, 3.153, 12.913], [6.27, 8.581, 8.227], [0.687, 0.964, 6.616], [1.532, 6.152, 12.052], [1.547, 2.664, 9.713], [10.127, 7.461, 5.476], [0.357, 6.689, 11.074], [0.096, 8.623, 7.891], [5.405, 4.219, 6.254], [5.211, 5.821, 10.043], [1.073, 3.748, 7.444], [0.381, 2.865, 8.599], [3.674, 9.359, 5.41], [9.432, 3.986, 10.863], [3.021, 3.514, 5.581], [8.05, 8.779, 10.291], [0.8, 4.905, 5.121], [6.402, 3.209, 11.438], [5.774, 4.493, 10.716], [4.822, 2.442, 16.129], [0.868, 6.426, 5.688], [-0.271, 0.768, 16.104], [1.425, 3.586, 5.869], [3.498, 0.993, 8.211], [4.831, 1.484, 5.514], [4.603, 10.494, 7.581], [7.838, 0.522, 14.852], [6.742, 6.724, 6.497], [9.913, 8.779, 6.429], [4.023, 2.496, 7.813], [3.599, 0.81, 9.804], [0.14, 3.388, 11.776], [10.034, 7.841, 11.842], [8.02, 3.464, 11.442], [6.857, 8.356, 6.741], [3.714, 6.134, 10.578], [6.106, 7.112, 10.408], [9.598, 3.515, 9.326], [7.617, 8.472, 12.914], [1.055, 6.288, 7.307], [3.143, 6.462, 12.073], [8.722, 8.788, 11.763], [1.317, 7.613, 8.197], [0.194, 0.354, 12.726], [0.813, 2.128, 5.466], [-0.428, 1.528, 13.666], [2.126, 0.716, 7.358], [4.224, 0.447, 12.307], [2.725, 3.04, 12.212], [6.137, 9.443, 5.745], [9.381, 10.24, 12.046], [1.15, 7.239, 9.759], [4.861, 0.607, 10.835], [1.186, 0.984, 11.641], [5.947, 1.823, 10.701], [5.452, 5.758, 6.868], [9.175, 1.378, 15.006], [3.242, 7.932, 6.076], [4.287, 6.706, 6.261], [5.612, 9.728, 10.472], [4.372, 2.923, 6.27], [5.309, 5.519, 8.474], [1.48, 2.556, 11.337], [9.694, 5.584, 10.829], [6.633, 2.4, 19.596], [6.768, 6.663, 17.87], [1.598, 3.708, 21.715], [3.348, 5.122, 22.201], [4.324, 8.568, 16.536], [8.499, 3.575, 19.609], [3.348, 10.37, 22.215], [5.102, 6.234, 21.921], [5.286, 8.936, 19.686], [8.597, 3.704, 21.719], [-0.152, 5.12, 22.201], [1.538, 8.798, 19.345], [3.838, 1.772, 15.066], [1.598, 0.982, 21.919], [8.715, 8.747, 19.573], [3.347, 8.996, 23.686], [-0.326, 0.921, 18.28], [6.844, 3.747, 23.674], [3.388, 0.879, 18.512], [7.358, 5.69, 15.731], [8.599, 2.454, 23.303], [1.597, 8.956, 21.731], [3.344, 3.75, 23.672], [-0.151, 10.368, 22.215], [3.356, 9.927, 20.101], [6.953, 7.707, 19.672], [5.226, 10.302, 18.031], [-0.122, 6.135, 18.571], [8.773, 7.331, 18.003], [6.85, 5.12, 22.205], [-0.152, 6.554, 23.732], [6.854, 10.21, 20.085], [3.348, 1.311, 23.732], [5.095, 3.71, 21.717], [5.096, 8.958, 21.732], [1.59, 1.643, 18.181], [6.843, 4.873, 20.144], [-0.151, 1.31, 23.733], [-0.149, 3.749, 23.672], [-0.109, 10.194, 20.021], [1.598, 7.701, 23.31], [3.332, 4.799, 19.984], [6.854, 6.554, 23.735], [8.598, 0.977, 21.924], [5.1, 0.982, 21.921], [-0.114, 7.62, 19.939], [-0.238, 2.42, 19.73], [8.513, 2.24, 17.906], [6.52, 8.163, 16.472], [8.599, 6.232, 21.917], [8.596, 8.954, 21.73], [3.348, 6.555, 23.73], [5.059, 3.809, 19.564], [6.847, 10.368, 22.217], [5.098, 2.458, 23.302], [5.085, 9.381, 14.726], [1.653, 3.369, 19.6], [0.408, 9.438, 17.749], [2.617, 8.866, 15.347], [1.599, 2.459, 23.301], [4.879, 7.537, 18.363], [1.597, 6.234, 21.916], [-0.228, 4.891, 20.092], [8.456, 10.175, 18.128], [6.929, 0.924, 18.308], [6.848, 1.309, 23.736], [8.6, 7.7, 23.31], [-0.152, 8.996, 23.686], [5.1, 7.703, 23.312], [1.75, 7.05, 18.346], [6.843, 8.994, 23.688], [1.275, 4.546, 17.922], [2.882, 9.515, 17.774], [2.3, 5.805, 16.554], [5.265, 3.856, 15.472], [0.384, 3.631, 15.04], [3.888, 5.526, 13.146], [7.244, 9.123, 14.759], [3.388, 9.636, 13.553], [4.235, 2.582, 17.662], [3.952, 6.662, 16.165], [6.331, 1.887, 16.539], [2.262, 4.335, 15.102], [9.236, 6.369, 15.441], [5.938, 4.735, 17.853], [7.289, 3.854, 16.504], [8.636, 4.804, 17.971], [3.398, 2.252, 19.983], [9.25, 8.707, 15.164], [0.728, 6.935, 15.894], [0.611, 9.189, 15.742], [8.925, 2.997, 15.305], [3.34, 8.037, 12.461], [4.004, 3.616, 13.665]]}, "run_times": ["melt and quench of 2 cells with the learned potential PET-MAD, 64 runs (166 atoms): 2,075 to 6,027 s each on 4 vCPUs (AMD EPYC, Intel Xeon).", "r²SCAN relaxation, 120 runs (166 atoms): 161 to 1,134 s each on 16 vCPUs (AMD EPYC, Intel Xeon).", "HSE06 single point, 3 runs (166 atoms): 475 to 554 s each on 16 vCPUs (AMD EPYC)."]}